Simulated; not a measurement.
{"film": "amorphous ZrSiO₄", "guest": "Y", "method": "Plane-wave PAW DFT in our DFT code, at Γ, in fixed periodic cells with one added atom of the guest. Many starts were proposed by a learned potential, and r²SCAN found every structure here, with a cutoff of 330 eV, coarse grids and a held total spin. Energies are single points at those structures, with a free spin and the program's search for lower electronic states, in r²SCAN, r²SCAN+rVV10 and PBEsol at 570 eV, and in HSE06 and DD-PBE0 at 510 eV. (The cutoffs are smooth, and the program's warnings quote their upper ends, 10% higher.) Another method may prefer another site, spin or path than r²SCAN's. DD-PBE0 is PBE0 with 1/ε∞ of exact exchange, here 0.3. A full shell with a wide gap was tested for a magnetic state only in r²SCAN. There is no spin–orbit coupling, and no thermal or zero-point term. A cell's highest filled and lowest empty Kohn–Sham levels are given where they lie at the guest, shifted for its images, which can put them outside the gap.", "cells": "The film is modelled by 6 periodic cells, with no surface, which were chosen from 8 for a low energy, a wide gap and few dangling bonds. First the learned potential PET-MAD-S 1.6 quenched them from the melt at a median rate of about 70 K/ps, with springs to keep hot anions from pairing. r²SCAN, in an earlier build of our DFT code, then aged each by keeping whichever of over 100 local disturbances lowered it, and r²SCAN+rVV10 relaxed it to zero stress. This record uses 2 of them.", "check_against_measurements": "We found no measured energy of solution or charge level to check these against. Ten ions' bonds in silica, two silicate glasses and As₂Se₃ were a mean of 3.7% from those in X-ray absorption, and mostly too long, which missed our mark of 3%. The measured ions have compensating charges nearby, which these lack, and six are in a glass of another composition.", "known_errors": "Cells scatter by a median 0.14 eV, and in 10 trials another seed's first search moved the stablest energy by a mean of 0.15 eV (each about 6% of a typical one), and at worst by 0.65 eV. In cells four times as large, 9 energies at charge +1 moved by a mean of 0.02 eV (about 1%), 16 at +2 by 0.10 eV (2%), and 10 at higher charges by 0.25 eV (5%), and at worst by 0.53 eV. About a tenth of charged sites have a potential that is centred away from the guest, and can be further off. VASP's r²SCAN, at the same structures, differed from 21 energies of solution by a mean of 0.04 eV (1.5%). A search twice as hard found a site over 0.1 eV lower for 16 of 81 charges, and ended that much higher for 3. Real films have rarer and deeper sites, and other defects, than a few small cells do, and their density may differ.", "film_alone": {"atoms_in_a_cell": {"O": 72, "Si": 18, "Zr": 18}, "density_g_per_cm3": 3.84, "r²SCAN_permittivity_at_Γ_as_a_median_of_three_cells": {"static": 10.43, "optical": 3.29}, "gap_at_Γ_eV": {"r²SCAN": 4.34, "r²SCAN+rVV10": 4.32, "PBEsol": 3.81, "HSE06": 5.51, "DD-PBE0": 6.78}}, "definitions": "An energy of solution is that of moving one atom from its own crystal (hcp Y, relaxed in each semilocal method on a dense mesh), or from the vacuum, to the lowest site found in a cell. Any electrons go to or from the middle of that method's gap. A real contact sets another Fermi level, and each eV higher adds the charge × 1 eV, so a negative energy needn't mean that the metal dissolves. A charge is the whole cell's, and needn't be the guest's oxidation state. Its images are corrected by Kumagai and Oba's scheme. Charges from 0 to +3 were tried. A learned potential relaxed over 100 starts in a cell, in its voids and its bonds, and at each charge r²SCAN relaxed the lowest few and some others. In cell 1 r²SCAN also started from low sites found there for Mo, Ru and Ir. In cell 2 r²SCAN also started from low sites found there for La, Au and Ir. The guest replaces no atom, so a slow reaction with the film could end lower. A charge has values only if r²SCAN leaves no loose electron, hole or spin in the film in at least half of the cells, though the film's own bonds may take up or give a pair of electrons. A level under 0 or over the gap lies in a band. Two of the film's atoms count as bonded up to 0.33 Å over their covalent radii's sum, unless both are Si, Ge, B or P and they share two or more N, O or C neighbours. A bond is listed as broken or made only if their distance also changes by over 0.5 Å, and a metal's contacts with metals, Si or Ge aren't listed.", "stablest_charge_at_mid-gap": {"r²SCAN": "+3", "r²SCAN+rVV10": "+3", "PBEsol": "+3", "HSE06": "+3", "DD-PBE0": "+3"}, "its_mean_energy_of_solution_eV": {"from_its_crystal": {"r²SCAN": -6.45, "r²SCAN+rVV10": -6.67, "PBEsol": -5.96}, "from_the_free_atom": {"r²SCAN": -10.56, "r²SCAN+rVV10": -11.01, "PBEsol": -10.57, "HSE06": -10.77, "DD-PBE0": -11.06}}, "references'_moments_μB": {"the_free_atom": 1.0, "an_atom_of_its_crystal": {"r²SCAN": 0.7, "r²SCAN+rVV10": 0.6, "PBEsol": 0.0}}, "methods_agree_on": {"the_sign_from_its_crystal": true, "the_sign_from_the_free_atom": true}, "by_charge": {"+3": {"mean_from_its_crystal_eV": {"r²SCAN": -6.45, "r²SCAN+rVV10": -6.67, "PBEsol": -5.96}, "mean_from_the_free_atom_eV": {"r²SCAN": -10.56, "r²SCAN+rVV10": -11.01, "PBEsol": -10.57, "HSE06": -10.77, "DD-PBE0": -11.06}, "r²SCAN_lowest_sites": {"cell 1": {"from_its_crystal_eV": -7.18, "charge_correction_in_that_eV": 1.45, "film's_bonds_changed": {"broken": {"Zr–O": 29, "Si–O": 3}, "made": {"Zr–O": 29, "Si–O": 3}}, "neighbours_Å": "O 2.19, O 2.26, O 2.37, O 2.44, O 2.46, O 2.53, O 2.88, O 3.16", "guest's_Bader_charge_e": 2.35, "cell's_moment_μB": 0, "atoms_within_3.6_Å_of_the_guest_xyz": "O 1.22 0.80 1.64; O -0.81 -1.57 1.40; O 0.31 2.21 -0.79; O -2.33 -0.48 -0.53; O -1.77 1.44 0.93; O 2.07 -1.38 0.48; O -0.48 0.34 -2.82; Si -2.81 1.04 -0.25; O -0.92 -2.13 -2.14; Si 1.14 3.27 0.07; Zr 3.15 0.12 1.69; Zr -2.81 -2.01 0.91; Si -0.38 -1.20 -3.35"}, "cell 2": {"from_its_crystal_eV": -5.73, "charge_correction_in_that_eV": 1.68, "film's_bonds_changed": {"broken": {"Zr–O": 5}, "made": {"Zr–O": 4}}, "neighbours_Å": "O 2.19, O 2.32, O 2.37, O 2.39, O 2.40, O 2.44", "guest's_Bader_charge_e": 2.35, "cell's_moment_μB": 0, "atoms_within_3.6_Å_of_the_guest_xyz": "O -1.85 -1.10 -0.42; O 1.14 -1.07 -1.71; O -0.26 2.00 1.25; O 0.00 -1.34 1.98; O -1.21 1.29 -1.62; O 1.88 0.35 1.51; Zr 0.64 0.28 3.25; Si 2.24 -0.17 -2.55; Zr -2.44 -0.18 -2.36; Si 0.35 3.46 0.83"}}}}, "charges_with_no_value": {"0": "In r²SCAN an electron lies in the film, away from the guest, in most or all of the cells.", "+1": "In r²SCAN an electron lies in the film, away from the guest, in most or all of the cells.", "+2": "In r²SCAN an electron lies in the film, away from the guest, in most or all of the cells."}, "run_times": ["the guest's starting places, by geometry alone, 2 runs: 5 to 9 s each on 4 vCPUs (AMD EPYC 9755).", "relaxations with a learned potential, and not DFT, 16 runs (109 atoms): 3 to 16 s each on one shared H100.", "relaxations at each charge, in r²SCAN at the searches' cutoff, in our DFT code, 2 runs (109 atoms): 62 to 101 s each on one H100.", "relaxations at each charge, in r²SCAN at the searches' cutoff, in our DFT code, 4 runs (109 atoms): 2 to 409 s each on 4 vCPUs (AMD EPYC 9755).", "relaxations of the film with the guest taken out, in r²SCAN at the searches' cutoff, in our DFT code, 4 runs (108 atoms): 108 to 233 s each on 4 vCPUs (AMD EPYC 9755).", "single points in r²SCAN, with the search for lower states, in our DFT code, 3 runs (108 atoms): 89 to 106 s each on 8 vCPUs (AMD EPYC 9755).", "single points in r²SCAN, then r²SCAN+rVV10, then PBEsol, with the search for lower states, in our DFT code, 4 runs (108 to 109 atoms): 109 to 148 s each on 8 vCPUs (AMD EPYC, AMD EPYC 9755).", "single points in HSE06, then DD-PBE0, with the search for lower states, in our DFT code, 2 runs (108 atoms): 16 to 18 s each on one H200.", "single points in HSE06, then DD-PBE0, with the search for lower states, in our DFT code, 2 runs (109 atoms): 15 to 17 s each on one H100.", "the free atom in r²SCAN, in our DFT code (1 atoms): 145 s on 8 vCPUs (AMD EPYC).", "the free atom in r²SCAN+rVV10, in our DFT code (1 atoms): 207 s on 8 vCPUs (AMD EPYC).", "the free atom in PBEsol, in our DFT code (1 atoms): 84 s on 8 vCPUs (AMD EPYC).", "the free atom in HSE06, in our DFT code (1 atoms): 171 s on 8 vCPUs (AMD EPYC).", "the free atom in DD-PBE0, in our DFT code (1 atoms): 186 s on 8 vCPUs (AMD EPYC).", "the guest's own crystal, relaxed in r²SCAN, in our DFT code (2 atoms): 64 s on 8 vCPUs (AMD EPYC).", "the guest's own crystal, relaxed in r²SCAN+rVV10, in our DFT code (2 atoms): 63 s on 8 vCPUs (AMD EPYC).", "the guest's own crystal, relaxed in PBEsol, in our DFT code (2 atoms): 26 s on 8 vCPUs (AMD EPYC)."]}